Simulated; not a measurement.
{"formula": "YTaO4", "space_group": "C2/c", "property": "relaxed structure and formation energy", "method": {"name": "r²SCAN", "program": "dft", "known_error": "On oxides and halides in our tests, it missed measured formation enthalpies by 0.07 eV per atom and volumes by 1% on average. Its competing phases and elements may have used one too. Put on one zero, their energies agreed within 0.13 meV per atom in nine of ten, but about one magnetic run in fifty ended in another state."}, "notes": ["A learned potential took the relaxation's first steps, and DFT finished it. No distortion of lower symmetry was looked for, except any that an order of spins or orbitals brings, so the crystal may be unstable against one.", "The values with spin–orbit coupling rest on a further run, with no atom moved. All the others leave it out.", "The hull is built from a list of measured and predicted phases of these elements, in the same method. Most of those were relaxed by a learned potential and then loosely by DFT, which in a few left the potential's cell as it was.", "In our tests the cohesive energies of 22 transition metals missed by 0.4 eV per atom on average, and a compound carries its elements' errors in proportion.", "A label such as O1 counts that element's sites, in the structure's order.", "The formation energy is relative to hcp Y (ferromagnetic in r²SCAN, unlike the real metal; the moments lower that metal by about 40 meV per Y atom), bcc Ta and O₂ molecules.", "In a wide-gap oxide of Ti, V, Nb, Ta, Mo or W, the gap in r²SCAN is typically 0 to 15% below the measured edge of absorption, by our tests."], "values": {"formation_energy_eV_per_atom": -3.559, "energy_above_hull_meV_per_atom": 0, "cohesive_energy_eV_per_atom": 7.47, "band_gap_eV": 4.65, "gap_is_direct": false, "least_direct_gap_eV": 4.81, "density_g_per_cm3": 7.54, "volume_Å3_per_atom": 12.26, "magnetic_order": "none", "formation_energy_with_spin_orbit_eV_per_atom": -3.557, "band_gap_with_spin_orbit_eV": 4.64, "least_direct_gap_with_spin_orbit_eV": 4.8, "dimensions_of_bonding": 3, "is_polar": false, "nearest_neighbours_Å": {"Ta–O": 1.86, "Y–O": 2.29}, "neighbours": {"Y": "8 O at 2.29 to 2.45 Å", "Ta": "6 O (2 at 1.86, 2 at 1.94 and 2 at 2.34 Å) [2 more O at 3.10 Å]", "O1": "1 Ta at 1.86 Å and 2 Y at 2.29 and 2.36 Å", "O2": "2 Ta at 1.94 and 2.34 Å and 2 Y at 2.34 and 2.45 Å"}, "shortest_distances_of_other_pairs_Å": {"Ta–Ta": 3.37, "Y–Ta": 3.51, "Y–Y": 3.72}, "lowest_mixture_of_other_formulas": [{"formula": "YTa3O9", "space_group": "P2_1/m", "share_of_atoms": 0.542, "formation_energy_eV_per_atom": -3.311, "structure_is_from": "the Materials Project"}, {"formula": "Y3TaO7", "space_group": "C222_1", "share_of_atoms": 0.458, "formation_energy_eV_per_atom": -3.715, "structure_is_from": "the Materials Project"}], "energy_above_that_mixture_meV_per_atom": -62}, "measured": ["The measured enthalpy of formation is −3.571 eV per atom, at 298 K, by oxide melt solution calorimetry, taken here to be of the form with space group C2/c (Lepple et al., Journal of the European Ceramic Society, 2020).", "The measured optical gap is 5 eV, at an unstated temperature, from Tauc plots of transmittance, on a single crystal, taken here to be of the form with space group C2/c (Zhou et al., 2024).", "The measured hardness is 4.5 GPa, a Vickers hardness, by indentation, on a sintered polycrystal that isn't fully dense (Ruan et al., Metals, 2025).", "The measured highest Raman-active phonon that isn't an LO mode is 825 cm⁻¹, at room temperature, by Raman spectroscopy (Feng et al., Physical Review B, 2014).", "A measured enthalpy of formation is usually for about 298 K, and from the elements in their standard states. It includes zero-point motion and the heat that the compound and its elements take up from 0 K, which a calculated formation energy leaves out.", "Measured: band gap 5.0 eV (transmittance).", "Measured on YTaO4 (phase not stated): density 7.5 g/cm³ (Nb-activated phosphor).", "Measured: formation enthalpy -2067 kJ/mol, or -3.571 eV/atom (powder, 298 K, oxide melt solution calorimetry).", "Measured: formation enthalpy -2067 kJ/mol (powder, 298 K, oxide melt solution calorimetry).", "Measured: optical gap 5.0 eV (single crystal, absorption edge from Tauc plots of polarized transmittance).", "Measured on YTaO4 (P2/c): volume 12.22 Å³/atom (diffraction).", "Measured on YTaO4 (P2/c): volume 12.21 Å³/atom (diffraction)."], "structure": {"cell": {"a": 6.99, "b": 10.966, "c": 5.06, "beta": 130.65}, "sites": [["Y", "4e", 0, 0.1314, 0.25], ["Ta", "4e", 0, 0.6018, 0.25], ["O", "8f", 0.1575, 0.2903, 0.6607], ["O", "8f", 0.2426, 0.4686, 0.2118]], "relaxed_in": "r²SCAN", "before_relaxation": {"source": "a calculated one from the Materials Project", "space_group": "C2/c", "cell": {"a": 6.995, "b": 10.966, "c": 5.062, "beta": 130.61}, "sites": [["Y", "4e", 0, 0.1317, 0.25], ["Ta", "4e", 0, 0.6016, 0.25], ["O", "8f", 0.1578, 0.2898, 0.6609], ["O", "8f", 0.2424, 0.4687, 0.2133]]}}, "notes_on_the_results": {"notes": ["Through its 8 O, Y shares edges with 4 Y and 4 Ta, and corners with 4 Ta. Through its 6 O, Ta shares edges with 4 Y and 2 Ta, and corners with 4 Y.", "Another structure of this formula, a measured one (COD 1535553) in space group P2/c, lies 4 meV per atom below the crystal, which counts as a tie, and has nearly the same volume.", "The relaxed crystal is itself among the listed phases, one from the Materials Project, and the Materials Project or the COD lists a sample in its space group.", "No moments survive from a start with parallel spins.", "The band gap is indirect, from Γ to a point near k = (0.09, 0.02, 0.36). The least direct gap lies at the zone-boundary point k = (0, 1, 0). Here k is in the reciprocal axes of the conventional cell."]}, "run_times": {"relaxation_and_ground_state": ["r²SCAN single point, 3 runs (12 atoms): from 5 s (45 k-points) to 17 s (75 k-points, spin-polarised) on 4 vCPUs (Intel Xeon), summing to 38 s.", "r²SCAN relaxation (12 atoms, 75 k-points, 5 steps): 8 s on 4 vCPUs (AMD EPYC 9R45).", "r²SCAN single point with band energies, 2 runs (12 atoms, 75 k-points): 12 s (bands at 27 k-points) and 22 s (bands at 110 k-points) on 4 vCPUs (Intel Xeon).", "r²SCAN single point with band energies (12 atoms, 75 k-points, bands at 27 k-points): 3 s on one H100 GPU.", "r²SCAN+SOC single point with band energies (12 atoms, 45 k-points, bands at 12 k-points): 12 s on 4 vCPUs (Intel Xeon 6975P-C).", "Together these used 6.1 vCPU-minutes and 3 s of an H100."]}}